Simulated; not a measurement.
{"material": "amorphous Sb₂₂Te₃₂Se₂₄S₂₂", "nominal_atomic_percent": {"S": 22.0, "Sb": 22.0, "Se": 24.0, "Te": 32.0}, "how_its_cells_were_made": "A learned potential (a NEP) cooled 6 melts of about 100 atoms (starting temperature 1200 K) at 0.7 K/ps, under 0.3 GPa, and another, PET-MAD, annealed them. VASP, in r²SCAN+rVV10 without spin, then relaxed each glass's atoms and volume at 0 K. The melts were cooled under a load, which was chosen to bring six trial glasses near their measured densities. So fast a quench leaves more disorder than a real glass has, and the composition may really crystallise or unmix.", "cell": "Number 6 of 6. One cell's values scatter about the glass's.", "atoms_in_the_cell": {"S": 22, "Sb": 22, "Se": 24, "Te": 32}, "structure": {"method": "A learned potential's quench, last relaxed in r²SCAN+rVV10 by our DFT code.", "cubic_cell_side_angstrom": 14.547, "positions_angstrom": {"S": [[7.6, 12.79, 8.35], [2.97, 2.93, 9.43], [3.44, 6.42, 13.36], [12.1, 5.38, 0.8], [11.51, 8.68, 13.29], [13.98, 10.06, 11.31], [5.66, 9.69, 6.22], [13.41, 9.54, 4.26], [14.24, 8.77, 1.06], [5.72, 4.44, 7.67], [9.43, 0.49, 10.84], [6.33, 2.34, 11.43], [8.96, 4.27, 10.28], [11.9, 0.91, 5.57], [5.92, 13.23, 11.74], [10.27, 8.03, 9.66], [3.03, 0.93, 12.38], [11.88, 5.55, 11.83], [5.99, 12.53, 1.03], [0.89, 11.82, 14.02], [3.08, 10.29, 11.42], [1.83, 6.07, 7.09]], "Sb": [[13.14, 6.8, 13.57], [14.33, 3.78, 8.53], [10.04, 2.12, 1.62], [10.61, 4.06, 4.61], [12.04, 9.05, 2.32], [4.76, 0.58, 10.61], [4.46, 12.47, 13.64], [7.89, 10.93, 6.65], [5.0, 10.87, 4.14], [10.61, 4.71, 8.5], [3.36, 7.26, 8.62], [8.4, 0.03, 13.2], [7.98, 2.13, 9.61], [8.41, 7.5, 3.75], [9.93, 7.27, 11.96], [13.95, 2.0, 5.13], [13.63, 12.21, 12.38], [2.78, 6.98, 1.41], [0.98, 9.94, 2.97], [1.38, 9.52, 13.25], [7.44, 10.52, 0.75], [3.12, 2.67, 6.97]], "Se": [[0.65, 13.35, 10.59], [0.92, 0.0, 1.78], [12.07, 2.6, 9.11], [3.97, 0.45, 14.31], [5.93, 9.64, 13.22], [0.16, 7.57, 7.26], [6.69, 3.91, 0.21], [10.79, 6.67, 4.68], [14.24, 2.0, 1.46], [10.97, 0.15, 14.06], [2.99, 12.57, 6.31], [12.11, 13.45, 3.63], [8.34, 0.16, 1.74], [6.92, 12.57, 4.71], [9.07, 3.74, 6.67], [3.29, 9.48, 0.66], [3.69, 4.63, 4.35], [2.22, 7.86, 3.86], [0.82, 1.28, 7.3], [6.17, 9.12, 2.6], [13.42, 4.42, 6.18], [9.73, 9.75, 4.2], [1.14, 4.81, 1.51], [8.51, 3.82, 3.09]], "Te": [[1.47, 11.05, 9.79], [1.68, 10.35, 6.14], [3.2, 4.04, 13.07], [9.16, 12.14, 2.94], [2.93, 2.36, 3.45], [10.92, 10.99, 9.49], [12.11, 9.82, 7.21], [11.74, 1.53, 11.96], [7.93, 10.02, 11.6], [11.63, 13.47, 8.51], [5.42, 1.3, 2.72], [0.51, 4.1, 12.18], [9.52, 11.86, 12.97], [6.38, 7.39, 10.4], [5.12, 0.65, 6.91], [6.63, 6.49, 14.29], [3.89, 12.23, 8.7], [5.65, 6.71, 6.6], [13.51, 6.72, 9.43], [8.98, 7.29, 0.92], [13.89, 11.94, 7.04], [9.23, 13.96, 7.02], [8.0, 7.53, 8.18], [4.61, 4.89, 9.81], [1.32, 6.8, 10.95], [5.04, 5.59, 2.4], [6.72, 1.97, 5.05], [0.09, 13.5, 3.98], [14.27, 1.57, 13.42], [11.75, 11.82, 1.5], [8.94, 3.22, 13.76], [13.62, 5.59, 2.68]]}}, "density": {"method": "The volume that VASP's r²SCAN+rVV10 gave after the learned potential's quench.", "known_error": "It was about 4% under the measured density in 32 chalcogenide glasses and films.", "g_per_cm3": 5.05}, "thermal_conductivity": {"method": "Calculated by the harmonic theory of Allen and Feldman, in r²SCAN+rVV10 without spin, by our plane-wave PAW DFT code. That relaxed the cell's atoms again at its volume, to 0.003 eV/Å, and found its force constants by perturbation theory, at 300 eV and Γ. They were interpolated to 4×4×4 wavevectors, with the long-ranged forces of the Born charges. A mode's diffusivity sums its couplings to the others by the heat flux, and we gave that sum's delta function a Gaussian's standard deviation of 0.35 meV, which is four spacings of the lower half of the modes. The modes have Bose–Einstein statistics, and the structure is frozen at every temperature. Anharmonicity, the long free paths of sound waves, any electrons' heat and a film's interfaces are left out.", "known_error": "It usually reads low, and it failed its check on changes. For about 35 chalcogenide glasses and films at room temperature, it gave a median of about 0.75 of the measured value, and 0.6 to 1.15 for eight in ten. Most bulk selenides read about 0.7, as did Ge₂Sb₂Te₅, the best-measured film, while one laboratory's films and two Te-rich glasses mostly read high. It followed the changes among bulk Ge–Ga–Se glasses, but among like tellurides it did worse than assuming none. Other temperatures are unchecked, and many such glasses soften or crystallise below 600 K.", "at_300_k_w_per_m_k": 0.158, "along_x_y_and_z_at_300_k_w_per_m_k": [0.159, 0.154, 0.161], "by_temperature_w_per_m_k": {"100 K": 0.144, "150 K": 0.152, "200 K": 0.155, "250 K": 0.157, "300 K": 0.158, "400 K": 0.159, "500 K": 0.159, "600 K": 0.159}}, "run_times": ["r²SCAN+rVV10 relaxation, perturbation theory with a field and Allen–Feldman sums in our DFT code (100 atoms): 1,050 s on 16 vCPUs (AMD EPYC)."]}